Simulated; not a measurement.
{"formula": "K2Pt", "space_group": "Fm-3m", "property": "Seebeck coefficient against doping and temperature", "of": {"carriers": "holes"}, "method": {"name": "Boltzmann equation at a constant relaxation time, on HSE06's bands with spin–orbit coupling, as our own script fitted them to its levels and r²SCAN's", "program": "The DFT code and BoltzTraP2 26.3.1", "known_error": "In our only tests with gaps over 1 eV in r²SCAN, on three oxides and TiCoSb, whose gaps reach 2.2 eV, it fell short of all 14 measured coefficients, typically by a third."}, "notes": ["In an intermetallic compound of a transition metal, HSE06 can make the gap far too wide.", "Each mass is that of one parabolic band with as many holes and the same conductivity or Seebeck coefficient.", "While one sign of carrier conducts, the coefficient depends on how the relaxation time changes with energy, and not on its length. The second set of values has scattering in proportion to the density of states, which in doped crystals missed measurements by more, nearly always falling short, and sometimes had the wrong sign.", "Doping only moves the Fermi level in the static crystal's bands, which is crude at 10²¹ per cm³. Phonon drag and polarons are left out, and whether the crystal can be so doped or so heated isn't calculated.", "The remaining notes are on the crystal's structure and ground state.", "In an intermetallic compound, boride, carbide or silicide of a transition metal, the gap in r²SCAN can be too wide as well as too narrow.", "With spin–orbit coupling a gap in r²SCAN is usually too narrow, so it needn't be nearer the real one than the gap without."], "caution": "Some of these results are doubtful; see the notes after them.", "values": {"net_doping_per_cm3": [1e+18, 1e+19, 1e+20, 1e+21], "seebeck_coefficient_microvolt_per_K": {"300 K": [824, 626, 428, 233], "600 K": [901, 703, 504, 307], "900 K": [895, 738, 540, 342]}, "seebeck_coefficient_with_scattering_by_density_of_states_microvolt_per_K": {"300 K": [767, 569, 371, 177], "600 K": [867, 668, 470, 274], "900 K": [164, 818, 634, 442]}, "conductivity_over_relaxation_time_1e18_per_ohm_m_s": {"300 K": [0.0021, 0.021, 0.21, 1.9], "600 K": [0.00098, 0.0098, 0.098, 0.94], "900 K": [0.00068, 0.0066, 0.066, 0.65]}, "undoped_seebeck_coefficient_microvolt_per_K": {"900 K": -1003}, "undoped_seebeck_coefficient_with_scattering_by_density_of_states_microvolt_per_K": {"900 K": -968}, "undoped_conductivity_over_relaxation_time_1e18_per_ohm_m_s": {"900 K": 0.00081}, "undoped_carriers_of_each_sign_per_cm3": {"900 K": 1.5e+16}, "fermi_level_below_the_valence_band_top_eV": {"300 K": [-0.2, -0.14, -0.08, -0.01], "600 K": [-0.46, -0.34, -0.22, -0.1], "900 K": [-0.73, -0.55, -0.38, -0.2]}, "conductivity_mass_in_electron_masses": {"300 K": [13, 13, 14, 15], "600 K": [29, 29, 29, 30], "900 K": [42, 42, 43, 44]}, "seebeck_mass_in_electron_masses": {"300 K": [13, 13, 13, 13], "600 K": [12, 12, 12, 12], "900 K": [10, 10, 10, 10]}, "highest_power_factor_over_relaxation_time_1e10_W_per_m_K2_s": {"300 K": 10, "600 K": 8.8, "900 K": 7.5}, "doping_at_that_power_factor_per_cm3": {"300 K": 1e+21, "600 K": 1e+21, "900 K": 1e+21}, "seebeck_coefficient_at_that_power_factor_microvolt_per_K": {"300 K": 233, "600 K": 307, "900 K": 342}, "gap_of_these_bands_eV": 1.79}, "structure": {"cell": {"a": 7.547}, "sites": [["K", "8c", 0.25, 0.25, 0.25], ["Pt", "4a", 0, 0, 0]], "relaxed_in": "r²SCAN", "starting_structure": "a calculated one from the Materials Project"}, "ground_state": {"method": "r²SCAN", "program": "dft", "energy_above_hull_meV_per_atom": 139, "magnetic_order": "none"}, "notes_on_the_results": {"notes": ["The holes are so heavy that they may hop rather than move in bands, which the calculation assumes.", "The bands are r²SCAN's, corrected by a fit to HSE06's own levels at 76 k-points. Near the edges the fit misses a point that is left out of it by about 10 meV, on average.", "The bands have a gap of 1.79 eV, against a gap of 1.13 eV in r²SCAN with spin–orbit coupling.", "Within 0.3 eV of their top, the valence bands have maxima at X (3 valleys), at L (4 valleys, 0.09 eV lower) and at Γ (one valley, 0.12 eV lower). Valleys with a barrier of under 15 meV between them count as one. Where two bands cross, the interpolation can make the crossing look like a valley.", "The sums count the calculated bands' states within 1.2 eV of the band edges, with BoltzTraP2's limit on the Fermi function's argument (fd._FD_XMAX) set to 60. For the second set, our script finds the mean squared velocity at each energy in bins of 0.005 meV, on up to eight randomly shifted k-meshes.", "BoltzTraP2 interpolated the bands from 92 k-points that symmetry leaves distinct, and misses further points near the edges by about 1 meV. As a check, the sums were repeated with those further points in the interpolation, with other random shifts. That changes the given tables of Seebeck coefficients and conductivities by 3% or less, with a coefficient's size taken as at least 86 μV/K and at most 500.", "The undoped crystal's own electrons and holes change the coefficient by 10 μV/K or more up to 10¹⁸ per cm³ at 900 K, and the second set's often at heavier doping and lower temperature too. Those values hang on the gap, and on giving electrons and holes the same relaxation time.", "The undoped values hang on the gap, and the coefficient above all on the assumption that electrons and holes have the same relaxation time. At 900 K they hold only for a perfect crystal, since a real one's defects can outnumber so few carriers. At 300 and 600 K so few carriers cross the gap that they aren't given.", "The highest power factor is sought among the dopings of 10¹⁷ to 10²¹ per cm³ that give the coefficient the carriers' own sign, and leave the Fermi level within 0.5 eV of the gap. At 300, 600 and 900 K it is still rising at one of those limits.", "The remaining notes are on the crystal's structure and ground state.", "An estimate puts this formula's other structure higher. It rests on a stored DFT result in the DFT code's r²SCAN+rVV10, shifted by a fit to the scale of the DFT code's r²SCAN. Only the shift depends on a structure that a learned potential relaxed."]}, "run_times": {"this_property": ["r²SCAN+SOC single point with band energies, 6 runs (3 atoms, 5×5×5 k-mesh): from 8 s (bands at 5 k-points) to 20 s (bands at 58 k-points) on 4 vCPUs (Intel Xeon), summing to 78 s.", "Gaussian-process model of a hybrid's correction to the bands, 4 runs: 1 to 2 s each on 4 vCPUs (AMD EPYC), summing to 7 s.", "HSE06+SOC single point with band energies, 3 runs (3 atoms, 4×4×4 k-mesh, light settings): from 29 s (bands at 20 k-points) to 39 s (bands at 28 k-points) on 16 vCPUs (Intel Xeon), summing to 1.8 min.", "BoltzTraP2, band interpolation and Boltzmann transport, 2 runs (3 atoms, 7 bands): 10 s (124 irreducible k-points) and 14 s (92 irreducible k-points) on 4 vCPUs (AMD EPYC).", "BoltzTraP2, band interpolation and search for valleys (3 atoms, 7 bands, 92 irreducible k-points): 4 s on 4 vCPUs (AMD EPYC).", "Together these used 36 vCPU-minutes."]}}